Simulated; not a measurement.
{"formula": "Zr4Pd2O", "space_group": "Fd-3m", "property": "magnetic ground state among collinear orders", "method": {"name": "r²SCAN", "program": "dft", "known_error": "On metals with no moment on V to Ni or in an f shell in our tests, it told rightly whether a magnet has a net moment or is an antiferromagnet in 4 of 7, gave moments to 7 of 18 that have no magnetic order, and made weak magnets' moments several times too large. Its competing phases and elements may have used any of our builds. Put on one zero, their energies agreed within 0.13 meV per atom in nine of ten, but about one magnetic run in fifty ended in another state."}, "notes": ["The moments are spins alone, and a site's is that within a sphere whose radius is about 0.4 of its atom's shortest bond.", "A label such as Zr2 counts that element's sites, in the structure's order."], "caution": "Some of these results are doubtful; see the notes after them.", "structure": {"origin_choice": 2, "cell": {"a": 12.502}, "sites": [["Zr", "16c", 0, 0, 0], ["Zr", "48f", 0.4435, 0.125, 0.125], ["Pd", "32e", 0.2156, 0.2156, 0.2156], ["O", "16d", 0.5, 0.5, 0.5]], "relaxed_in": "r²SCAN", "starting_structure": "a measured one from the Crystallography Open Database"}, "values": {"magnetic_order": "antiferromagnetic", "kind_of_order_is_decided_in_this_method": false, "net_moment_μB_per_formula_unit": 0.0, "site_moments_μB": {"Zr2": [0.1, -0.1], "Pd": [0.04, -0.04]}, "list_of_orders": [{"order": "the ground state's order (spins opposed in all of the Zr2–Zr2 pairs at 3.35 Å and all at 4.64 Å)", "energy_meV_per_magnetic_atom": -4.5}, {"order": "spins opposed in 1/4 of the Zr2–Zr2 pairs at 3.35 Å and 1/4 at 4.64 Å", "energy_meV_per_magnetic_atom": -0.3}, {"order": "parallel spins", "energy_meV_per_magnetic_atom": 0}, {"order": "spins opposed in 1/4 of the Zr2–Zr2 pairs at 3.35 Å and 2/5 at 4.64 Å", "energy_meV_per_magnetic_atom": 0.4}]}, "ground_state": {"method": "r²SCAN", "program": "dft", "energy_above_hull_meV_per_atom": 2}, "notes_on_the_results": {"notes": ["Another order may be lowest once the structure distorts, so the kind of order isn't decided.", "By their coarse meshes of k-points, the list's energies can be several meV off.", "Spins are parallel out to 3.21 Å, and opposed in all of the Zr2–Zr2 pairs at 3.35 Å and in none at 4.54 Å. The pairs that O bridges at over 140° are Zr–O–Zr at 4.64 Å (180°), all opposed. Each spin is spread over several atoms or lies between them. The spin density's absolute value adds up to 0.93 μB per formula unit, and the moments within atomic spheres, without their signs, to 0.40. The state that counts as parallel spins has a net moment of 0.86 μB per formula unit. DFT often gives a metal weak moments that the real one lacks, so this one's may not be real.", "This is the lowest state found from 12 collinear starts. The list's distances and energies, per magnetic atom, are from rougher runs with fewer k-points, on the structure relaxed from parallel spins. With the full k-points, and relaxed only where that promised a gain, this state lies 4.0 meV per magnetic atom below parallel spins. Relaxing this order promised next to no gain, so its structure is the one to which the parallel start relaxed. The list leaves out the starts that lost their opposed spins, or that were compared only on other k-points. The atoms that count as magnetic here are 3/4 of the Zr.", "In a separate calculation of a defect, with parallel spins, a supercell with the crystal's own composition relaxed to 0.3 meV per atom below this state, so the crystal has a lower form."]}}